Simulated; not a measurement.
{"formula": "SrCuO2", "space_group": "Cmcm", "property": "surface energy and band edges", "of": {"face": "(0 0 1)", "termination": "SrCuO2, with SrCuO2 at 1.96 Å beneath it as cut"}, "method": {"name": "r²SCAN on a slab, with HSE06 for the band edges that are marked so", "program": "dft", "known_error": "Magnets with a gap are untested, and on ten faces of other crystals ionisation energies were on average 0.8 eV too low in r²SCAN and 0.4 eV off in HSE06, and up to 1.7 and 1.1 too low."}, "notes": ["The slab was started in the crystal's magnetic order, and no other was tried at the face.", "The band edges are the crystal's own, and leave out the face's states in the gap.", "The moments are sizes, for each element's outermost atoms, however deep those lie. Each is within a sphere whose radius is about 0.4 of its atom's shortest bond, so a change in that bond at the face changes the value by that alone.", "The cut breaks 13.7 Sr–O (2.66 Å) and 6.9 Cu–O (1.96 Å) bonds per nm², for the two new faces together.", "The slab's atoms weren't shaken in DFT, so any distortion that orders the orbitals at the face may have been missed. In our tests with a U on six faces whose ions have a choice of orbitals, shaking lowered two surface energies, by 12 and 23%.", "The slab is bare and stoichiometric. A learned potential (PET-OMat) chose its cut and starting positions, from which r²SCAN relaxed it, with its middle held. A reconstruction may have been missed.", "The remaining notes are on the crystal's structure and ground state.", "r²SCAN can choose the wrong magnetic order, or give one to a crystal that really has none."], "caution": "Some of these results are doubtful; see the notes after them.", "structure": {"cell": {"a": 3.591, "b": 16.222, "c": 3.913}, "sites": [["Sr", "4c", 0, 0.168, 0.25], ["Cu", "4c", 0, 0.4384, 0.25], ["O", "4c", 0, 0.321, 0.25], ["O", "4c", 0, 0.5553, 0.25]], "relaxed_in": "r²SCAN", "starting_structure": "a calculated one from the Materials Project", "slab": {"atoms": 80, "thickness_A": 19.6, "surface_cell": {"a": 7.18, "b": 8.31, "gamma": 77.5}}}, "values": {"surface_energy_J_per_m2": 1.05, "ionisation_energy_eV": 3.98, "electron_affinity_eV": 2.85, "ionisation_energy_hse06_eV": 4.59, "electron_affinity_hse06_eV": 1.28, "gap_at_face_eV": 0.81, "empty_surface_states_below_conduction_bottom_eV": 0.31, "tensile_surface_stress_averaged_over_directions_N_per_m": 1.6, "outer_atoms_move_out_from_slab_middle_A": {"Sr": -0.09, "O": {"least": -0.14, "greatest": 0.01}, "Cu": -0.05}, "moment_within_spheres_of_topmost_atoms_μB": {"Cu": 0.4}, "their_moment_within_spheres_in_the_crystal_μB": {"Cu": 0.5}}, "ground_state": {"method": "r²SCAN", "program": "dft", "energy_above_hull_meV_per_atom": 0, "magnetic_order": "antiferromagnetic"}, "notes_on_the_results": {"notes": ["HSE06 changes the step in potential across the face by 0.5 eV, far more than usual, so its band edges are less sure.", "The remaining notes are on the crystal's structure and ground state.", "Without a U, the gap in r²SCAN of a compound with moments on an open d shell can be several times too narrow."]}, "run_times": {"this_property": ["The learned potential PET-OMat, first guess at the structure, which DFT may not use (16 atoms): 8 s on 4 vCPUs (Intel Xeon).", "The learned potential PET-OMat, screening and relaxations of candidate slabs, 4 runs: from 42 s (at most 96 atoms, 1 face) to 4.6 min (at most 96 atoms, 13 faces) on 16 vCPUs, summing to 7.3 min.", "r²SCAN relaxation in a fixed cell, 6 runs (spin-polarised, cell with vacuum): from 2.1 min (32 atoms, 16 k-points, 5 steps) to 12 min (80 atoms, 12 k-points, 4 steps) on 16 vCPUs, summing to 31 min.", "r²SCAN single point, 12 runs (spin-polarised): from 13 s (16 atoms, 144 k-points) to 5.2 min (80 atoms, 16 k-points, cell with vacuum) on 16 vCPUs, summing to 17 min.", "r²SCAN single point with band energies, 3 runs (spin-polarised, cell with vacuum): from 3.0 min (48 atoms, 24 k-points, bands at 29 k-points) to 17 min (80 atoms, 16 k-points, bands at 20 k-points) on 16 vCPUs, summing to 24 min.", "r²SCAN single point with band energies (16 atoms, 36 k-points, bands at 1 k-point, spin-polarised): 31 s on 4 vCPUs (Intel Xeon).", "HSE06 single point with band energies (16 atoms, 36 k-points, bands at 7 k-points, spin-polarised): 3.3 min on 16 vCPUs (AMD EPYC).", "HSE06 single point, 3 runs (spin-polarised, cell with vacuum): from 9.4 min (32 atoms, 9 k-points) to 53 min (48 atoms, 6 k-points) on 16 vCPUs, summing to 83 min.", "Together these used 44 vCPU-hours.", "These runs were for 3 cuts of its faces together."]}}